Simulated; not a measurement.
{"formula": "C14H12ClNO2", "space_group": "P-1", "property": "refractive index and optical absorption", "method": {"name": "r²SCAN+rVV10 by independent particles, moved to HSE06's gap, without excitons, local fields, phonons or spin–orbit coupling", "program": "dft", "known_error": "In our tests on three crystals of molecules or rare-gas atoms the refractive index was 6 to 9% too high, partly because their relaxed cells are denser than the measured ones."}, "notes": ["Local fields, which are strong in a molecule or a molecular ion, would lower the index most along its bonds, and can halve the birefringence, though they hardly changed a carbonate's.", "The onsets rest on HSE06's gap, which is too narrow in such crystals, and leave out excitons, which lower a real edge and so take back much of that error, or reverse it. In our two tests, that gap lay 0.3 and 0.4 eV above the measured edge of absorption.", "Coordinates of k are in the reciprocal axes of the conventional cell.", "The remaining notes are on the crystal's structure and ground state.", "In a crystal of molecules, the gap in r²SCAN+rVV10 was typically 35 to 45% narrower than by G₀W₀ in our tests."], "values": {"refractive_index_at_long_wavelengths": 1.84, "electronic_permittivity": 3.4, "refractive_index_at_589_nm": 1.91, "refractive_index_at_589_nm_by_polarisation": {"at 17° from b": 1.61, "along a": 1.89, "at 27° from c": 2.19}, "birefringence_at_long_wavelengths": 0.487, "birefringence_at_589_nm": 0.578, "abbe_number": 16, "onset_of_direct_absorption_at_1_per_μm_eV": 4.11, "onset_above_band_gap_eV": 0.04, "onset_of_direct_absorption_at_10_per_μm_eV": 4.15, "direct_absorption_at_589_nm_per_μm": 0, "efficiency_of_an_ideal_solar_cell_0.5_μm_thick_by_direct_absorption_percent": 0.0}, "structure": {"cell": {"a": 5.476, "b": 7.39, "c": 14.369, "alpha": 81.04, "beta": 79.19, "gamma": 88.2}, "sites": [["C", "2i", 0.0034, 0.4555, 0.2488], ["C", "2i", 0.0551, 0.9632, 0.8474], ["C", "2i", 0.074, 0.0551, 0.7547], ["C", "2i", 0.0796, 0.5345, 0.1538], ["C", "2i", 0.1408, 0.6796, 0.5547], ["C", "2i", 0.1512, 0.4751, 0.316], ["C", "2i", 0.2536, 0.8584, 0.8751], ["C", "2i", 0.2921, 0.0417, 0.6891], ["C", "2i", 0.3026, 0.6313, 0.1242], ["C", "2i", 0.3743, 0.5727, 0.287], ["C", "2i", 0.396, 0.7186, 0.0243], ["C", "2i", 0.4494, 0.6481, 0.1922], ["C", "2i", 0.4716, 0.8447, 0.8081], ["C", "2i", 0.4902, 0.9362, 0.7148], ["H", "2i", 0.0364, 0.4845, 0.8974], ["H", "2i", 0.0795, 0.8625, 0.266], ["H", "2i", 0.0372, 0.7551, 1.0031], ["H", "2i", 0.1168, 0.0311, 0.1016], ["H", "2i", 0.1681, 0.6216, 0.7309], ["H", "2i", 0.1608, 0.7985, 0.5891], ["H", "2i", 0.1482, 0.7224, 0.4785], ["H", "2i", 0.2898, 0.5812, 0.5654], ["H", "2i", 0.3419, 0.0756, 0.3376], ["H", "2i", 0.3789, 0.2751, 0.8302], ["H", "2i", 0.3752, 0.2381, 0.1717], ["H", "2i", 0.4846, 0.5888, 0.3403], ["O", "2i", 0.0963, 0.4045, 0.4098], ["O", "2i", 0.3811, 0.2497, 0.0058], ["N", "2i", 0.2176, 0.7654, 0.9695], ["Cl", "2i", 0.3121, 0.161, 0.5734]], "relaxed_in": "r²SCAN+rVV10", "starting_structure": "a measured one from the Crystallography Open Database"}, "ground_state": {"method": "r²SCAN+rVV10", "program": "dft", "energy_above_hull_meV_per_atom": 234, "magnetic_order": "none"}, "notes_on_the_results": {"notes": ["Every transition is moved up by 0.75 eV, which makes the least direct gap 4.11 eV, as in HSE06. The band gap in HSE06 is 4.08 eV, and without phonons nothing is absorbed between the two.", "The transition across r²SCAN+rVV10's least direct gap, at the zone-boundary point k = (0.5, 0.5, 0), is forbidden or nearly so: its Kane energy 2|p|²/m is under 0.01 eV. The first transition at that point whose mean Kane energy is 1 eV or more lies 0.13 eV higher. But absorption is strong just above that gap, so the transition across the least direct gap doesn't describe the edge.", "Some polarisation reaches 1 per μm at 4.11 eV, and at 4.60 eV all of them do, a spread of 0.49 eV. The first polarisation lies at 35° from c and the last at 21° from b, 87° apart.", "Up to 11 eV, the mean ε₂, smoothed by 0.1 eV, has peaks of 5.9 at 4.3 eV, 5.4 at 6.2 eV, 1.2 at 8.2 eV and 2.0 at 10.3 eV.", "The remaining notes are on the crystal's structure and ground state.", "Its volume ends 8% smaller than in the measured structure from which it began. The calculation leaves out thermal and zero-point expansion."]}, "run_times": {"this_property": ["HSE06 single point with band energies (60 atoms, 12 k-points, bands at 7 k-points): 24 s on 16 vCPUs (AMD EPYC).", "r²SCAN+rVV10 single point with independent-particle optics (60 atoms, 32 k-points, 232 bands, k·p interpolation between the k-points): 84 s on 16 vCPUs (Intel Xeon).", "r²SCAN+rVV10 single point with independent-particle optics (60 atoms, 32 k-points, 1 k-point for the optics, 83 empty bands): 17 s on 16 vCPUs (AMD EPYC).", "Together these used 33 vCPU-minutes."]}}